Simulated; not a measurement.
{"material": "amorphous Zn₅₈In₂₃Sn₁₉ oxide", "nominal_atomic_percent": {"In": 9.98, "O": 56.62, "Sn": 8.24, "Zn": 25.16}, "how_its_cells_were_made": "The learned potential PET-MAD-S 1.6 cooled 6 melts of about 100 atoms (starting temperature 3300 to 3600 K) at 73 to 78 K/ps, with its pressure corrected to DFT's, to 45% of their starting temperature, and then to 300 K in a few ps. VASP, in r²SCAN+rVV10 without spin, then relaxed each glass's atoms and volume at 0 K. Springs kept the hot anions from pairing. So fast a quench leaves more disorder than a real glass has, and the composition may really crystallise or unmix.", "cells": 6, "density": {"method": "The volume that VASP's r²SCAN+rVV10 gave after the learned potential's quench.", "known_error": "It was 4% from the measured density (root mean square) in 45 oxide glasses and dense films.", "g_per_cm3": 6.28}, "thermal_conductivity": {"method": "Calculated by the harmonic theory of Allen and Feldman, in r²SCAN+rVV10 without spin, by our plane-wave PAW DFT code. That relaxed each cell's atoms again at its volume, to 0.003 eV/Å, and found its force constants by perturbation theory, at 500 eV and Γ. They were interpolated to 4×4×4 wavevectors, with the long-ranged forces of the Born charges. A mode's diffusivity sums its couplings to the others by the heat flux, and we gave that sum's delta function a Gaussian's standard deviation of 0.96 to 1 meV, which is four spacings of the lower half of the modes. The modes have Bose–Einstein statistics, and the structure is frozen at every temperature. Anharmonicity, the long free paths of sound waves, any electrons' heat and a film's interfaces are left out.", "known_error": "It usually reads low, and it failed its check on films. For about 55 bulk oxide glasses at room temperature, it gave a median 0.8 of the measured value, and 0.65 to 1.1 for eight in ten. About a quarter of those were measured as diffusivities, which we multiplied by our own heat capacities. For 19 oxide and nitride films the median was 0.8 too, but that range was 0.5 to 1.6, and it predicted the changes between one laboratory's films no better than assuming none. In–Zn and In–Ga–Zn oxides read 0.45 to 0.75, and no oxide of Hf or Zr could be checked. Other temperatures are nearly unchecked, and the cold values can be much lower still, as Si₃N₄'s was at 100 K.", "numerical_tests": "In tests on three to fourteen oxide cells each, other k-points, a higher cutoff or HSE06 moved the value at 300 K by under 2%. Twice the atoms moved Al₂O₃'s by 2%, and SiO₂'s by −1 ± 8%. VASP's force constants, with our own sum, agreed within 3% in two cells.", "cautions": ["Some of these results are doubtful; see the notes after them."], "at_300_k_w_per_m_k": 0.797, "its_standard_error_over_the_cells": 0.01, "by_cell_at_300_k_w_per_m_k": {"1": 0.765, "2": 0.832, "3": 0.753, "4": 0.834, "5": 0.807, "6": 0.791}, "thermal_diffusivity_at_300_k_mm2_per_s": 0.299, "by_temperature_w_per_m_k": {"100 K": 0.461, "150 K": 0.598, "200 K": 0.691, "250 K": 0.754, "300 K": 0.797, "400 K": 0.849, "500 K": 0.876, "600 K": 0.893}, "notes_on_the_results": {"cautions": ["In cell 2, the Bragg reflections are near or over our limit for a glass, so there may be some crystalline order."]}}, "minimum_thermal_conductivity": {"method": "Cahill and Pohl's formula, for comparison, with the speeds of sound from Voigt's averages of VASP's r²SCAN+rVV10 elastic constants. For those a learned potential proposed how the ions follow a strain.", "known_error": "For about 75 oxides and nitrides, the value at 300 K was a median 1.0 times the measured one, and 0.7 to 1.6 for eight in ten. Such cells' Young's moduli average about a fifth under the measured ones, so the speeds are probably a tenth low.", "longitudinal_and_transverse_speeds_km_per_s": [5.07, 2.5], "at_300_k_w_per_m_k": 0.93, "at_high_temperature_w_per_m_k": 1.0}, "thermodynamics": {"method": "Our harmonic sums over the same r²SCAN+rVV10 modes of our DFT code, at constant volume.", "known_error": "They weren't checked against measurements. They leave out anharmonicity, expansion, the glass transition and the configurational entropy.", "heat_capacity_j_per_g_k": {"100 K": 0.195, "150 K": 0.28, "200 K": 0.344, "250 K": 0.39, "300 K": 0.423, "400 K": 0.464, "500 K": 0.486, "600 K": 0.5}, "vibrational_entropy_at_300_k_j_per_k_and_mole_of_atoms": 22.5, "zero_point_energy_mev_per_atom": 60.4}, "vibrations": {"method": "Our sums over the same harmonic r²SCAN+rVV10 modes and Allen–Feldman diffusivities of our DFT code, with the cells pooled. A participation ratio is 1 where all atoms share a mode's energy equally.", "known_error": "They weren't checked against measurements. In four cells of various glasses, VASP's wavenumbers agreed within about 5 cm⁻¹ (root mean square). So small a cell describes the lowest band poorly, and overstates a localised mode's participation ratio.", "columns": ["per cent of the modes", "their mean diffusivity in mm²/s", "per cent of the conductivity at 300 K", "their mean participation ratio at Γ", "per cent of the infrared intensity at Γ, by the Born charges of every cell"], "by_wavenumber_per_cm": {"0 to 50": [1.9, 0.81, 6.5, 0.15, 0.3], "50 to 100": [9.9, 0.439, 18.1, 0.29, 1.6], "100 to 150": [13.5, 0.375, 20.6, 0.33, 2.5], "150 to 200": [9.8, 0.372, 14.5, 0.37, 3.9], "200 to 250": [8.6, 0.291, 9.5, 0.37, 4.8], "250 to 300": [6.8, 0.173, 4.3, 0.33, 6.9], "300 to 350": [6.2, 0.175, 3.7, 0.24, 13.2], "350 to 400": [6.4, 0.203, 4.2, 0.24, 16.9], "400 to 450": [6.8, 0.232, 4.7, 0.27, 17.4], "450 to 500": [6.8, 0.24, 4.5, 0.25, 11.2], "500 to 550": [6.6, 0.228, 3.8, 0.24, 8.0], "550 to 600": [6.3, 0.208, 3.0, 0.23, 6.3], "600 to 650": [5.5, 0.162, 1.9, 0.17, 3.5], "650 to 700": [3.6, 0.073, 0.5, 0.08, 2.3], "700 to 750": [1.3, 0.029, 0.1, 0.04, 0.9], "750 to 800": [0.2, 0.007, 0.0, 0.02, 0.2]}}, "dielectric_response": {"method": "Perturbation theory in r²SCAN+rVV10 by our DFT code, on a shifted 2×2×2 mesh, with the ions' part from the harmonic modes at Γ. One soft mode can dominate that part in a cell, so these are medians over every cell.", "known_error": "These weren't themselves checked against measurements. In 356 oxide cells both constants were a median 2% above those of a method in VASP, whose static constant erred by about 25% against measured oxides. That one was 1.6 to 1.8 times too high for five of nine films with much La or Zr, and only 0.4 to 0.6 of the four highest measured constants, those of Nb₂O₅, SrTa₂O₆, LaLuO₃ and a bismuth borate.", "electronic_dielectric_constant": 4.42, "static_dielectric_constant": 15.9, "mean_born_charges_e": {"In": 3.25, "O": -2.1, "Sn": 3.91, "Zn": 2.16}}, "run_times": ["r²SCAN+rVV10 relaxation, perturbation theory with a field and Allen–Feldman sums in our DFT code, 6 runs (99 to 102 atoms): 378 to 720 s each on 16 vCPUs (AMD EPYC)."]}